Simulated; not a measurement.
{"formula": "C12H24CuN10O8", "space_group": "P-1", "property": "relaxed structure and formation energy", "method": {"name": "r²SCAN+rVV10", "program": "dft", "known_error": "On molecular and organic crystals with hydrogen in our tests, none with a Hubbard U, it put 14 formation energies 0.1 eV per atom below their measured enthalpies, and made volumes 5% too small, on average. Its competing phases and elements may have used any of our builds. Put on one zero, their energies agreed within 0.13 meV per atom in nine of ten, but about one magnetic run in fifty ended in another state."}, "notes": ["The hull is built from a list of measured and predicted phases of these elements, in the same method. Most of those were relaxed by a learned potential and then loosely by DFT, which in a few left the potential's cell as it was.", "In our tests the cohesive energies of 22 transition metals missed by 0.4 eV per atom on average, and a compound carries its elements' errors in proportion.", "The formation energy leaves out zero-point energy, which matters with so much hydrogen.", "The cohesive energy is relative to free atoms, and not to free molecules.", "An organic compound can lie far above the hull and still keep, since its bonds change only over high barriers.", "The groups are judged by their atoms' distances, and leave out bonds to metals.", "A label such as C1 counts that element's sites, in the structure's order.", "The formation energy is relative to fcc Cu, graphite, O₂ molecules, N₂ molecules and H₂ molecules.", "Our list of phases has no other structure of this formula, so none was compared.", "r²SCAN binds monovalent Cu in oxides too weakly against divalent Cu and the metal, by about 0.1 eV for each Cu atom in our test against measurement. So it makes Cu₂O unstable against CuO and Cu, though the real one is stable.", "Without a U, the gap in r²SCAN+rVV10 of a compound with moments on an open d shell can be several times too narrow.", "r²SCAN+rVV10 can choose the wrong magnetic order, or give one to a crystal that really has none."], "caution": "Some of these results are doubtful; see the notes after them.", "values": {"formation_energy_eV_per_atom": -0.389, "energy_above_hull_meV_per_atom": 197, "cohesive_energy_eV_per_atom": 4.45, "band_gap_eV": 1.97, "gap_is_direct": true, "least_direct_gap_eV": 1.97, "density_g_per_cm3": 1.72, "volume_Å3_per_atom": 8.77, "magnetic_order": "ferromagnetic", "kind_of_order_is_decided_in_this_method": false, "net_moment_μB_per_formula_unit": 1.0, "covalent_groups_of_non_metals_per_formula_unit": {"C6H4N5": 2, "H2O": 8}, "dimensions_of_bonding": 0, "is_polar": false, "nearest_neighbours_Å": {"O–H": 0.98, "C–H": 1.08, "N–N": 1.31, "C–N": 1.34, "C–C": 1.38, "Cu–O": 1.95}, "neighbours": {"Cu": "4 O (2 at 1.95 and 2 at 2.45 Å) and 2 N at 2.00 Å [CuO₄N₂ octahedron, uneven bonds]", "C1 and C2": "1 H at 1.08 Å, 1 N at 1.34 Å and 1 C at 1.38 Å (N–C–C 122 to 123°)", "C3 and C4": "1 H at 1.08 Å and 2 C at 1.38 to 1.40 Å (C–C–C 119°)", "C5": "3 C (1 at 1.39, 1 at 1.40 and 1 at 1.45 Å)", "C6": "2 N at 1.34 Å and 1 C at 1.45 Å", "O1": "2 H at 0.99 and 1.00 Å (106° apart) and 1 Cu at 1.95 Å", "O2": "2 H at 0.98 Å (102° apart) and 1 Cu at 2.45 Å", "O3 and O4": "2 H at 0.98 to 0.99 Å (107 to 110° apart)", "N1": "2 C at 1.34 Å (119° apart) and 1 Cu at 2.00 Å", "N2 and N3": "1 N at 1.33 Å and 1 C at 1.34 Å (N–N–C 105°)", "N4 and N5": "2 N at 1.31 to 1.33 Å (110° apart)", "H1, H2, H3 and H4": "1 C at 1.08 Å", "H5, H9 and H11": "1 O at 0.98 to 0.99 Å, facing 1 N at 1.76 to 1.87 Å (O–H···N 168 to 179°)", "H6 and H7": "1 O at 0.99 to 1.00 Å, facing 1 O at 1.58 to 1.68 Å (O–H···O 161 to 165°)", "H8 and H12": "1 O at 0.98 Å, facing 1 O at 1.76 to 1.82 Å (O–H···O 157 to 168°)", "H10": "1 O at 0.99 Å, facing 1 N at 1.75 Å (O–H···N 173°)"}, "lowest_mixture_of_other_formulas": [{"formula": "NH4CH2O2N", "space_group": "Ibam", "share_of_atoms": 0.8, "formation_energy_eV_per_atom": -0.731, "structure_is_from": "the Materials Project"}, {"formula": "C", "share_of_atoms": 0.145}, {"formula": "N2", "space_group": "P4_2/mnm", "share_of_atoms": 0.036, "formation_energy_eV_per_atom": -0.047, "structure_is_from": "the Materials Project"}, {"formula": "Cu", "share_of_atoms": 0.018}], "energy_above_that_mixture_meV_per_atom": 197}, "structure": {"cell": {"a": 6.673, "b": 8.021, "c": 9.621, "alpha": 83.65, "beta": 81.84, "gamma": 71.45}, "sites": [["Cu", "1a", 0, 0, 0], ["C", "2i", 0.1092, 0.9049, 0.7055], ["C", "2i", 0.1317, 0.6677, 0.8684], ["C", "2i", 0.1619, 0.7972, 0.5947], ["C", "2i", 0.184, 0.5515, 0.7637], ["C", "2i", 0.1985, 0.616, 0.6232], ["C", "2i", 0.2507, 0.4963, 0.5112], ["O", "2i", 0.2072, 0.1212, 0.9225], ["O", "2i", 0.2634, 0.7943, 0.1422], ["O", "2i", 0.3661, 0.319, 0.0346], ["O", "2i", 0.4792, 0.9459, 0.2839], ["N", "2i", 0.0925, 0.842, 0.8405], ["N", "2i", 0.2494, 0.5446, 0.3733], ["N", "2i", 0.3062, 0.3201, 0.533], ["N", "2i", 0.3058, 0.3945, 0.3108], ["N", "2i", 0.3391, 0.2611, 0.4057], ["H", "2i", 0.0796, 0.0461, 0.6878], ["H", "2i", 0.1209, 0.6209, 0.9782], ["H", "2i", 0.1769, 0.8533, 0.4875], ["H", "2i", 0.2104, 0.4126, 0.7923], ["H", "2i", 0.2387, 0.7098, 0.2195], ["H", "2i", 0.2632, 0.1892, 0.9809], ["H", "2i", 0.3258, 0.0696, 0.8503], ["H", "2i", 0.3291, 0.8643, 0.1878], ["H", "2i", 0.3591, 0.3465, 0.1328], ["H", "2i", 0.4262, 0.0551, 0.3351], ["H", "2i", 0.4427, 0.1494, 0.6511], ["H", "2i", 0.4883, 0.7053, 0.0117]], "relaxed_in": "r²SCAN+rVV10", "before_relaxation": {"source": "a measured one from the Crystallography Open Database", "space_group": "P-1", "cell": {"a": 6.877, "b": 8.091, "c": 9.724, "alpha": 85.1, "beta": 82.42, "gamma": 73.06}, "sites": [["Cu", "1a", 0, 0, 0], ["C", "2i", 0.1027, 0.8966, 0.7076], ["C", "2i", 0.1278, 0.6683, 0.8653], ["C", "2i", 0.1561, 0.7901, 0.5981], ["C", "2i", 0.1813, 0.5533, 0.7609], ["C", "2i", 0.1949, 0.6127, 0.6238], ["C", "2i", 0.2512, 0.4933, 0.5094], ["O", "2i", 0.2159, 0.1077, 0.932], ["O", "2i", 0.251, 0.7936, 0.1452], ["O", "2i", 0.3713, 0.3214, 0.0329], ["O", "2i", 0.4908, 0.9388, 0.2838], ["N", "2i", 0.0867, 0.8396, 0.8408], ["N", "2i", 0.2485, 0.541, 0.3762], ["N", "2i", 0.3085, 0.3208, 0.5309], ["N", "2i", 0.3093, 0.3915, 0.3112], ["N", "2i", 0.3441, 0.2627, 0.4019], ["H", "2i", 0.0761, 0.0152, 0.6882], ["H", "2i", 0.1198, 0.625, 0.9569], ["H", "2i", 0.1662, 0.8363, 0.5074], ["H", "2i", 0.2083, 0.4353, 0.7829], ["H", "2i", 0.234, 0.721, 0.218], ["H", "2i", 0.269, 0.171, 0.98], ["H", "2i", 0.314, 0.076, 0.862], ["H", "2i", 0.322, 0.847, 0.188], ["H", "2i", 0.37, 0.345, 0.122], ["H", "2i", 0.442, 0.03, 0.337], ["H", "2i", 0.457, 0.142, 0.651], ["H", "2i", 0.496, 0.718, 0]]}}, "measured": ["Measured at an unlisted temperature: a = 6.877 Å, b = 8.091 Å, c = 9.724 Å, α = 85.10°, β = 82.42° and γ = 73.06° (He et al., Inorganic chemistry, 2014; COD 4340326). The relaxed volume is 5.9% smaller. In the measured cell, the relaxed fractional coordinates put every atom but H within 0.15 Å of its measured place, and every H within 0.26 Å. A measured place of H is often rough, above all where it was found with X-rays, which hardly see H and put it too near the atom that it is bonded to."], "notes_on_the_results": {"notes": ["DFT reaches this structure both by itself and after a learned potential has taken the relaxation's first steps. No distortion of lower symmetry was looked for, except any that an order of spins or orbitals brings, so the crystal may be unstable against one.", "Another state ties with parallel spins, which are shown by convention.", "The lowest orders that were compared lie within 1 meV per magnetic atom of each other, so in this method the crystal would order only below about 10 K, if at all, unless other pairs of spins couple more strongly.", "Its volume ends 6% smaller than in the measured structure from which it began. The calculation leaves out thermal and zero-point expansion.", "The strongest bonds, judged by their lengths, form separate CuC₁₂O₄N₁₀H₁₆ and H₂O groups, and the shortest contact between those is O–H at 1.58 Å. Between atoms other than H it is O–O at 2.56 Å.", "The magnetic order is undecided, since the lowest states are too close to rank with confidence.", "The band gap is direct, at the zone-boundary point k = (0, 0.5, 0.5). Both edges of the gap belong to the minority spin. The conduction bands are as low at the zone-boundary point k = (0.5, 0.5, 0), to within 0.01 eV. Here k is in the reciprocal axes of the conventional cell."]}, "run_times": {"relaxation_and_ground_state": ["The learned potential PET-MAD, first guess at the structure, which DFT may not use (55 atoms): 46 s on 4 vCPUs (AMD EPYC).", "r²SCAN+rVV10 single point, 16 runs: from 7 s (55 atoms, 24 k-points, light settings) to 27 s (110 atoms, 12 k-points, spin-polarised, light settings) on 16 vCPUs (AMD EPYC), summing to 3.8 min.", "r²SCAN+rVV10 relaxation, 5 runs (spin-polarised): from 29 s (55 atoms, 12 k-points, 9 steps) to 69 s (110 atoms, 48 k-points, 2 steps) on 16 vCPUs, summing to 4.3 min.", "r²SCAN+rVV10 single point with band energies, 2 runs (55 atoms, 96 k-points, spin-polarised): 49 s (bands at 108 k-points) and 65 s (bands at 62 k-points) on 16 vCPUs (AMD EPYC).", "Together these used 2.7 vCPU-hours."]}}